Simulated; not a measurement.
{"formula": "NbFe2B", "space_group": "Cmcm", "property": "magnetocrystalline anisotropy and orbital moments", "method": {"name": "r²SCAN with spin–orbit coupling, in the projected form, by second variation, summed by tetrahedra, without the spins' canting", "program": "dft", "known_error": "On 20 ferromagnetic metals in our tests, given their measured structures and orders, it had the measured easy direction for 16 and the anisotropy constant within a factor of two for 10, but another order can reverse its sign. r²SCAN has no unique form for spins that can tilt. On 60 random magnets with small cells, in the DFT code but with smearing, older PAW data and coarser k-meshes, the spin–orbit part in its multicollinear form, which we trust less, differed from the projected form's by a median of 21%, and had the other sign for 6."}, "notes": ["The anisotropy is for 0 K, and includes the dipolar energy. We haven't tested the orbital moments against measurements.", "The remaining notes are on the crystal's structure and ground state.", "r²SCAN puts the magnetic metals Cr, Fe and Co too low in energy beside many of their compounds, so one that has been made can seem unstable, most of all where that element is among its competing phases.", "r²SCAN can give a metal moments that are too large, or that the real one lacks, and can choose the wrong order."], "caution": "The crystal's structure or ground state is in some doubt; see the notes after the results.", "structure": {"cell": {"a": 3.097, "b": 8.785, "c": 6.589}, "sites": [["Nb", "4c", 0, 0.0541, 0.25], ["Fe", "8f", 0, 0.3478, 0.0543], ["B", "4c", 0, 0.7693, 0.25]], "relaxed_in": "r²SCAN", "starting_structure": "a calculated one from the Alexandria database"}, "values": {"anisotropy_constant_MJ_per_m3": 0.85, "anisotropy_energy_meV_per_magnetic_atom": 0.12, "easy_axis": "a", "hard_axis": "b", "direction_is_clear_of_the_k_point_error": true, "orbital_moments_μB": {"spins along a": {"Nb": -0.006, "Fe": 0.048, "B": -0.003}, "spins along c": {"Nb": 0.0, "Fe": 0.047, "B": -0.001}}}, "ground_state": {"method": "r²SCAN", "program": "dft", "energy_above_hull_meV_per_atom": 111, "magnetic_order": "antiferromagnetic"}, "notes_on_the_results": {"notes": ["In the calculated order, spins are parallel out to 2.58 Å, and opposed in all of the Fe–Fe pairs at 2.77 Å and in none at 3.10 Å. The real crystal's pattern can be another.", "Spin–orbit coupling is added to the collinear state by second variation. In r²SCAN the spin moments within atomic spheres are Nb ±0.11, Fe ±2.01, B ±0.12 μB.", "The easiest direction is a. Spins along c cost 0.119 meV per magnetic atom more, and along b, the hardest, 0.157. The barrier between the first two is K = 0.85 MJ/m³, to within about 0.09 from the k-points and how they are summed.", "In meV per magnetic atom, the energy along c less that along a is made of +0.083 from spin–orbit coupling in second variation with smearing, +0.024 from removing the smearing and +0.011 from the dipolar fields between the atoms (without a sample's shape). Half the change in each element's spin–orbit energy is Nb +0.005, Fe +0.079, B +0.000. That splits what two elements cause together equally between them, and would add up to the first part if second order were exact.", "Orbital moments are means over a site's atoms, projected on orthogonalised (Löwdin) atomic orbitals, in second variation, and positive where parallel to the atom's spin.", "The dipolar part is summed over the spin density of the run without spin–orbit coupling. It leaves out each atom's field on itself, taking an atom to be all the points that lie nearest to it.", "In its projected form, r²SCAN sees the spin density only along the direction that is being tested, so a tilt of the spins away from that direction has no exchange field. Symmetry lets the spins cant when they lie along some of these directions. The projected form leaves out the energy of that canting, which can exceed the whole anisotropy, and reverse its sign.", "The finest k-mesh has 5,832 points. The directions' energies are summed on it by tetrahedra, which have no smearing but converge more slowly with the k-mesh. The density, the spin and orbital moments and the elements' shares have a Gaussian smearing of 0.1 eV. The PAW data and the cutoff, of 561 eV, are the defaults of the DFT code.", "The remaining notes are on the crystal's structure and ground state.", "Against the structure on which the magnetic orders were first compared, the lowest one's relaxation strains the crystal by up to 1.1% and shifts atoms by up to 0.07 Å."]}, "run_times": {"this_property": ["r²SCAN single point (16 atoms, 216 k-points, spin-polarised): 22 s on 8 vCPUs (Intel Xeon).", "NumPy and SciPy, dipolar sum over the spin density: 5 s on 8 vCPUs (Intel Xeon).", "r²SCAN single point with force-theorem magnetic anisotropy, continued from the converged state, 2 runs (16 atoms, 216 k-points, spin-polarised): 5.0 min (1,728-point k-mesh for the non-self-consistent bands) and 10 min (5,832-point k-mesh for the non-self-consistent bands) on 8 vCPUs (Intel Xeon).", "Together these used 2.1 vCPU-hours."]}}